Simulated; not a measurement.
{"formula": "YScPt2Ga2", "space_group": "P-3m1", "property": "phonon-limited electrical resistivity", "method": {"name": "Harmonic phonons and their coupling to the electrons by linear response in PBEsol, with spin–orbit coupling, and then the Boltzmann equation, whose result our own script scales to the converged plasma energy", "program": "dft", "known_error": "In our tests on 16 heavy metals it gave 0.6 to 1.3 times the measured resistivities, and typically 0.85 times."}, "notes": ["Y and Sc are ordered here on sites with like surroundings, over which a real sample may mix them at random. The resistivity is the ordered model's. Scattering by disorder is left out, and can far outweigh the phonons', so the disordered alloy's may be many times higher.", "The mesh of phonons stands for a supercell 17 Å wide. The electrons' smearing of 0.4 eV, with which the phonons were calculated, can hide a weak charge-density wave. For the sums over the Fermi surface, the phonons and their coupling were interpolated onto a much denser mesh.", "The resistivity that is given without an axis is the inverse of the conductivity's mean over directions, the mean free path is a mean too, and the plasma energy a root mean square.", "In our tests on 19 superconductors, which were without spin–orbit coupling, λ in PBEsol missed the value inferred from experiment by a factor of 1.4 on average.", "It's in PBEsol since we don't run r²SCAN's linear response with spin–orbit coupling."], "caution": "Some of these results are doubtful; see the notes after them.", "values": {"resistivity_300K_microohm_cm": 36, "resistivity_by_axis_300K_microohm_cm": {"a": 38, "c": 33}, "resistivity_rise_300K_percent_per_K": 0.34, "resistivity_77K_microohm_cm": 7.8, "resistivity_of_8nm_wire_along_best_of_three_axes_300K_microohm_cm": 41, "current_weighted_mean_free_path_300K_nm": 4.2, "drude_lifetime_300K_fs": 6.0, "electronic_thermal_conductivity_by_wiedemann_franz_300K_W_per_m_K": 20, "plasma_energy_eV": 4.7, "plasma_energy_by_axis_eV": {"a": 4.5, "c": 5.2}, "root_mean_square_fermi_speed_1e6_m_per_s": 0.58, "states_of_both_spins_at_fermi_level_per_eV_per_atom": 0.46, "electron_phonon_coupling_lambda": 0.62, "transport_electron_phonon_coupling": 0.7, "phonon_energy_below_which_half_of_the_transport_coupling_lies_meV": 7.6, "phonon_energy_below_which_half_of_the_resistivity_at_77K_lies_meV": 5.4}, "structure": {"cell": {"a": 4.396, "c": 6.639}, "sites": [["Y", "1a", 0, 0, 0], ["Sc", "1b", 0, 0, 0.5], ["Pt", "2d", "1/3", "2/3", 0.2801], ["Ga", "2d", "1/3", "2/3", 0.7156]], "relaxed_in": "r²SCAN", "starting_structure": "a calculated one from the Alexandria database"}, "ground_state": {"method": "r²SCAN", "program": "dft", "energy_above_hull_meV_per_atom": 13, "magnetic_order": "none"}, "notes_on_the_results": {"notes": ["The values aren't for the structure given, but for the one to which it relaxes again in PBEsol without spin–orbit coupling, where its volume is 2.5% smaller.", "In μΩ cm, the resistivity is 1207 times the transport coupling, λ_tr, over the square of the plasma energy in eV, times 0.98 for how fully 300 K excites the phonons, and times 0.98 for the rest: the current favours the states that scatter least, and the bands change within kT of the Fermi level. The rise with temperature and the value at 77 K are by Ziman's formula, which at 77 K lay 10 to 80% above the full Boltzmann equation in our tests.", "The wire is a square one along c, the best of three directions at right angles, whose walls scatter every electron diffusely. Wires in other directions may differ: in our two tests on cubic metals, they gave up to 7% more in NiAl, and about twice as much in ReO₃.", "The mean free path isn't scaled to the converged plasma energy, and its convergence with the mesh for the Fermi surface wasn't checked. With an eighth of the points on the mesh for the Fermi surface, the resistivity comes out within 1%, and the wire's differs by under 1%. The full mesh's density of states is within 3% of the converged one. There were 2 runs, in which the phonons' mesh, the k-points and the Fermi surface's mesh stood for supercells of the following widths. At 13, 39 and 104 Å, the softest phonons depended much on their interpolation, and λ was 0.64. The run at 17, 33 and 99 Å gave this result. At q = (0.5, 0, 0.5) in the reciprocal axes of the cell that is given, where a distortion would double the primitive cell, the phonons are merely interpolated, so an instability there could be missed."]}, "run_times": {"this_property": ["PBEsol single point, 2 runs (6 atoms): 7 s (108 k-points) and 15 s (972 k-points) on 4 vCPUs (Intel Xeon).", "PBEsol relaxation (6 atoms, 450 k-points, 5 steps): 12 s on 4 vCPUs (Intel Xeon).", "PBEsol+SOC DFPT electron–phonon coupling with its ground state, Boltzmann resistivity and Eliashberg equations, 2 runs (6 atoms): 52 min (486 k-points, 18-point q-mesh, 9,216-point fine k- and q-mesh) and 4.1 h (288 k-points, 36-point q-mesh, 7,776-point fine k- and q-mesh) on 60 vCPUs (Intel Xeon).", "Together these used 297 vCPU-hours."]}}